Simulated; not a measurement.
{"formula": "PbZrO3", "space_group": "Amm2", "property": "relaxed structure and formation energy", "method": {"name": "r²SCAN", "program": "dft", "known_error": "On oxides and halides in our tests, it missed measured formation enthalpies by 0.07 eV per atom and volumes by 1% on average. Its competing phases and elements may have used one too. Put on one zero, their energies agreed within 0.13 meV per atom in nine of ten, but about one magnetic run in fifty ended in another state."}, "notes": ["A learned potential took the relaxation's first steps, and DFT finished it. No distortion of lower symmetry was looked for, except any that an order of spins or orbitals brings, so the crystal may be unstable against one.", "The values with spin–orbit coupling rest on a further run, with no atom moved. All the others leave it out. In our tests on four compounds of Pb, formation energies lay 0.12 eV per atom below measured enthalpies on average without the coupling, and 0.03 below with it.", "The hull is built from a list of measured and predicted phases of these elements, in the same method. Most of those were relaxed by a learned potential and then loosely by DFT, which in a few left the potential's cell as it was.", "In our tests the cohesive energies of 22 transition metals missed by 0.4 eV per atom on average, and a compound carries its elements' errors in proportion.", "Without spin–orbit coupling, which lowers free atoms of Tl, Pb, Bi and Po, the cohesive energy is too high.", "A label such as O1 counts that element's sites, in the structure's order.", "The formation energy is relative to fcc Pb, ω-Zr (lower in r²SCAN than its usual form) and O₂ molecules.", "A real form can lie above another if it is made at high pressure or temperature. DFT can also misrank two forms, as r²SCAN puts rutile above anatase, and hcp Co above bcc.", "The gap in r²SCAN is typically 20 to 30% too narrow, by our tests.", "With spin–orbit coupling a gap in r²SCAN is usually too narrow, so it needn't be nearer the real one than the gap without."], "structure": {"cell": {"a": 4.134, "b": 5.894, "c": 6.024}, "sites": [["Pb", "2a", 0, 0, 0], ["Zr", "2b", 0.5, 0, 0.4408], ["O", "2a", 0, 0, 0.389], ["O", "4e", 0.5, 0.2342, 0.1516]], "relaxed_in": "r²SCAN", "before_relaxation": {"source": "a calculated one from the Materials Project", "space_group": "Amm2", "cell": {"a": 4.176, "b": 5.961, "c": 6.134}, "sites": [["Pb", "2a", 0, 0, 0], ["Zr", "2b", 0.5, 0, 0.4381], ["O", "2a", 0, 0, 0.3851], ["O", "4e", 0.5, 0.2344, 0.1474]]}}, "values": {"formation_energy_eV_per_atom": -2.703, "energy_above_hull_meV_per_atom": 41, "cohesive_energy_eV_per_atom": 6.11, "band_gap_eV": 3.12, "gap_is_direct": false, "least_direct_gap_eV": 3.37, "density_g_per_cm3": 7.84, "volume_Å3_per_atom": 14.68, "magnetic_order": "none", "formation_energy_with_spin_orbit_eV_per_atom": -2.641, "band_gap_with_spin_orbit_eV": 2.84, "least_direct_gap_with_spin_orbit_eV": 3.09, "dimensions_of_bonding": 3, "is_polar": true, "nearest_neighbours_Å": {"Zr–O": 2.02, "Pb–O": 2.34}, "neighbours": {"Pb": "5 O (1 at 2.34 and 4 at 2.65 Å) [2 more O at 3.02 Å]", "Zr": "6 O (2 at 2.02, 2 at 2.09 and 2 at 2.22 Å) [ZrO₆ octahedron, uneven bonds, angles 77 to 102°]", "O1": "2 Zr at 2.09 Å (163° apart) and 1 Pb at 2.34 Å", "O2": "2 Zr at 2.02 and 2.22 Å (167° apart) and 2 Pb at 2.65 Å"}, "shortest_distances_of_other_pairs_Å": {"Pb–Zr": 3.36}, "lowest_mixture_of_other_formulas": [{"formula": "ZrO2", "space_group": "P2_1/c", "share_of_atoms": 0.6, "formation_energy_eV_per_atom": -3.742, "structure_is_from": "the Materials Project"}, {"formula": "PbO", "space_group": "P4/nmm", "share_of_atoms": 0.4, "formation_energy_eV_per_atom": -1.248, "structure_is_from": "the Materials Project"}], "energy_above_that_mixture_meV_per_atom": 41}, "measured": ["Measured on PbZrO3 (Pbam): density 8.3 g/cm³.", "Measured: volume 14.36 Å³/atom (diffraction)."], "notes_on_the_results": {"notes": ["Through its 5 O, Pb shares faces with 2 Zr, edges with 2 Pb, and corners with 4 Zr. Through its 6 O, Zr shares faces with 2 Pb, and corners with 4 Pb and 6 Zr (Zr–O–Zr 163 to 167°).", "Another structure of this formula, a measured one (COD 2003071) in space group Pbam, lies 8 meV per atom below the crystal. That structure has a formation energy of −2.710 eV per atom and 14.4 Å³ per atom, and is listed with 40 atoms in its primitive cell. On its own mesh of k-points, that structure's gap is 3.3 eV in r²SCAN.", "The relaxed crystal is itself among the listed phases, one from the Materials Project, and the Materials Project or the COD lists a sample in its space group.", "No moments survive from a start with parallel spins.", "The band gap is indirect, from the zone-boundary point k = (0.5, 0, 0) to the zone-boundary point k = (0, 0.5, 0.5). The least direct gap lies at the zone-boundary point k = (0, 0.5, 0.5). Here k is in the reciprocal axes of the conventional cell."]}, "run_times": {"relaxation_and_ground_state": ["r²SCAN single point, 3 runs (5 atoms): from 8 s (128 k-points, spin-polarised) to 16 s (490 k-points) on 4 vCPUs, summing to 32 s.", "r²SCAN relaxation (5 atoms, 128 k-points, 5 steps): 8 s on 4 vCPUs (AMD EPYC).", "r²SCAN single point with band energies, 2 runs (5 atoms, 128 k-points): 10 s (bands at 29 k-points) and 15 s (bands at 142 k-points) on 4 vCPUs (Intel Xeon).", "r²SCAN+SOC single point with band energies (5 atoms, 96 k-points, bands at 11 k-points): 15 s on 4 vCPUs (Intel Xeon).", "r²SCAN+SOC single point with band energies (5 atoms, 96 k-points, with a search for the band edges over many further k-points): 5 s on 16 vCPUs (Intel Xeon).", "Together these used 6.7 vCPU-minutes."]}}